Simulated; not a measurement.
{"formula": "CoIrGaAl", "space_group": "F-43m", "property": "altermagnetism and spin splitting", "method": {"name": "r²SCAN", "program": "dft", "known_error": "Its classing of a given order agreed with a second analysis for all 137 antiferromagnets in our tests, so it is as sure as the calculated order and structure."}, "notes": ["The values leave out spin–orbit coupling.", "The remaining notes are on the crystal's structure and ground state.", "r²SCAN puts the magnetic metals Cr, Fe and Co too low in energy beside many of their compounds, so one that has been made can seem unstable, most of all where that element is among its competing phases.", "r²SCAN can give a metal moments that are too large, or that the real one lacks, and can choose the wrong order."], "structure": {"cell": {"a": 5.897}, "sites": [["Co", "4a", 0, 0, 0], ["Ir", "4b", 0.5, 0.5, 0.5], ["Ga", "4c", 0.25, 0.25, 0.25], ["Al", "4d", 0.75, 0.75, 0.75]], "relaxed_in": "r²SCAN", "starting_structure": "a calculated one from the Alexandria database"}, "values": {"is_altermagnet": false, "largest_spin_moment_within_a_sphere_μB": 1.09}, "ground_state": {"method": "r²SCAN", "program": "dft", "energy_above_hull_meV_per_atom": 37, "magnetic_order": "antiferromagnetic"}, "notes_on_the_results": {"notes": ["In the calculated order, spins are opposed in 2/3 of the Co–Co pairs at 4.17 Å and in none at 5.90 Å. The real crystal's pattern can be another.", "It isn't an altermagnet, since a translation takes one spin's atoms to the other's, which makes the two spins' bands the same at every k-point. None of the orders that were searched is one."]}}